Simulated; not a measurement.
{"formula": "CsYCdSe3", "space_group": "Cmcm", "property": "point defect", "of": {"defect": "Li on Cd's site"}, "method": {"name": "HSE06 supercell at one k-point, with the atoms held where r²SCAN+rVV10 left them after a search in PBEsol, and corrected for its size", "program": "VASP 6.6.1, with our DFT code for the band gap and the permittivities, and pydefect 0.10.1 for the correction", "known_error": "Only two deep acceptors' levels were checked, which were 0.06 and 0.13 eV deeper than measured; it binds localised holes less deeply than our study in r²SCAN, by up to 2 eV in the widest gaps."}, "notes": ["Charges from +1 to −1 were calculated, in a supercell of 48 atoms whose images lie 10.2 Å apart. There, at one mean-value k-point, away from Γ, VASP relaxed ten defect structures with PBEsol, and then, with r²SCAN+rVV10, the best at each charge that the defect held. A relaxation stops, often at its first step in the second functional, once it is predicted to gain under 4 meV more in the first or 8 meV in the second, and that gain is counted. One that runs out of steps may have up to 50 meV left. The size correction (after Kumagai and Oba) uses a static permittivity of 7.0 to 13.3 by axis.", "This Li has no valence electron left to give once the defect's charge is −1, so at +1 the further holes are on the host's atoms. Only the nearest neighbours are listed, so longer bonds may be left out.", "The remaining notes are on the crystal's structure and ground state.", "The gap in r²SCAN+rVV10 is typically 20 to 30% too narrow, by our tests."], "caution": "Some of these results are doubtful; see the notes after them.", "values": {"host_band_gap_eV": 3.14, "stable_charges": null, "transition_levels": [{"charges": "+1/0", "above_valence_band_eV": null, "below_conduction_band_eV": null}, {"charges": "0/-1", "above_valence_band_eV": null, "below_conduction_band_eV": null}]}, "structure": {"cell": {"a": 4.247, "b": 15.82, "c": 11.094}, "sites": [["Cs", "4c", 0, 0.2571, 0.25], ["Y", "4a", 0, 0, 0], ["Cd", "4c", 0, 0.5431, 0.25], ["Se", "4c", 0, 0.9407, 0.25], ["Se", "8f", 0, 0.379, 0.5444]], "relaxed_in": "r²SCAN+rVV10", "starting_structure": "a measured one from the Crystallography Open Database"}, "ground_state": {"method": "r²SCAN+rVV10", "program": "our DFT code", "energy_above_hull_meV_per_atom": 0, "magnetic_order": "none"}, "notes_on_the_results": {"notes": ["VASP then ran HSE06 on three of the defect's structures and on the perfect cell, with the atoms held. Those are the states that were stable in r²SCAN or might become so, and the hybrid hasn't tested any other charge. The valence-band top is the perfect cell's highest level, moved by r²SCAN's step from its k-point to the true top, and the gap of 3.1 eV is HSE06's by our DFT code.", "As the Fermi level rises through the gap, the defect's charge seems to go from +1 to 0, then −1. (+1/0) isn't settled: at a charge of 0, the study in r²SCAN, with self-interaction taken out, traps its hole, and the hybrid binds it less than that study does, and by under 0.6 eV if at all, on a structure from that study. The charge of +1 may not be stable at all, since the state at a charge of 0 may lie lower. (0/−1) isn't settled: at a charge of 0, the study in r²SCAN, with self-interaction taken out, traps its hole, and the hybrid binds it less than that study does, and by under 0.6 eV if at all, on a structure from that study. Whatever that state's energy, the charges +1 and −1 cross 0.20 eV above the valence-band top and 2.93 eV below the conduction-band bottom, so the acceptor level is at least that deep.", "Counting from the valence-band top, the study from r²SCAN+rVV10's energies, in the same gap, has (0/−1) at 0.52 eV. That study's energy at a charge of 0 isn't plain r²SCAN's, whose self-interaction tends to spread a carrier. The trapped hole's energy is taken from its orbital, as calculated in the same structure without that carrier.", "At a charge of −1, it has 4 Se at 2.52 to 2.57 Å, where Cd had 4 Se at 2.59 to 2.67 Å. At a charge of +1, it has 4 Se at 2.36 to 2.49 Å, where Cd had 4 Se at 2.59 to 2.67 Å, and lies 0.7 Å off the site, and 2 Se atoms have moved 0.9 to 1.0 Å towards the defect's site, and two Se have formed a bond of 2.46 Å.", "With self-interaction taken out, the study in r²SCAN traps a hole 0.52 eV from the valence-band top, at a charge of 0. Methods can differ by half an eV or more on such a carrier, even on one structure.", "These further numbers aren't settled. A state at a charge of 0 isn't counted, since a carrier is bound less than in r²SCAN with its self-interaction taken out. If it is counted, then by HSE06's own states, at +1, 0 and −1, (+1/0) lies 0.19 eV above the valence-band top, and (0/−1) lies 0.22 eV above the valence-band top.", "No starting structure put a second hole into the first one's distortion, so a state with two may lie lower than any here, which would deepen its level or add one.", "HSE06 often makes so wide a gap too narrow, by a few tenths of an eV or, in the widest, by over 2 eV, so levels may lie further from one edge or both than is given, and one just inside the true gap may be missed."]}, "run_times": {"this_property": ["Our DFT code, r²SCAN single point, 2 runs (12 atoms): 15 s (24 k-points) and 19 s (120 k-points) on 4 vCPUs (AMD EPYC).", "Our DFT code, r²SCAN single point with band energies (12 atoms, 24 k-points, bands at 49 k-points): 9 s on 16 vCPUs (Intel Xeon).", "Our DFT code, r²SCAN single point with band energies (12 atoms, 24 k-points, bands at 8 k-points): 12 s on 4 vCPUs (AMD EPYC).", "Our DFT code, HSE06 single point with band energies (12 atoms, 24 k-points, bands at 1 k-point): 77 s on 16 vCPUs (AMD EPYC).", "Our DFT code, r²SCAN single point with band energies (12 atoms, 81 k-points, bands at 4 k-points): 21 s on 4 vCPUs (Intel Xeon).", "Our DFT code, r²SCAN DFPT Γ-point phonons, permittivity and Born charges with their ground state (12 atoms, 40 k-points, further k-points of its own for the field's response): 59 s on 16 vCPUs (AMD EPYC).", "pydefect, finite-size charge corrections, 18 runs: 1 to 3 s each on 4 vCPUs, summing to 38 s.", "Its runs, timed or not, include those on the perfect crystal, and the semilocal search for the defect's structures."]}}